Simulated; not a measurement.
{"series": "Ni(cyclo[C(CHCH3)CHCHCHCH])* → Ni* + cyclo[C(CHCH3)CHCHCHCH]*, on the clean faces of conductors", "what_changes": "the face", "about": "These values are gathered from the members' own records, and the series may have further members that aren't given here. A pair of members is compared in the methods that have both. The methods disagree on it if two put it in opposite orders, each by more than any stated margin, and it's otherwise too close to tell if one is within that margin. Signs are counted likewise. A percentage is null where the mean size is within the margin. Agreement between methods doesn't show that they're right.", "quantities": [{"quantity": "the reaction's energy, in eV", "methods_and_checks": ["Plane-wave PAW DFT. rev-vdW-DF2 made the structures and vibrations, from starts that learned potentials proposed, and r²SCAN+rVV10, optB88-vdW and RPBE are single points on those structures. optB88-vdW is close kin to rev-vdW-DF2, so their agreement shows little, and RPBE has no dispersion, so it binds large fragments too weakly. A star marks what is adsorbed. Each fragment is alone in its cell on a clean face, where a film that grows is crowded and rough. Energies are electronic, with no zero-point energy unless they say so. Against 9 binding energies of H, O and small molecules on Ru, Rh and Ir, derived from measurements, the mean absolute error was 0.33 eV (29% of the mean size) in rev-vdW-DF2, 0.49 (43%) in r²SCAN+rVV10, 0.33 (29%) in optB88-vdW and 0.29 (25%) in RPBE. In rev-vdW-DF2, all of them were too strong. RPBE's error is mostly that of NH₃ and two alkanes, which it binds too weakly or not at all. In rev-vdW-DF2, 7 differences between them of over 0.2 eV (0.61 on average) were 25% off, and 100% had the right sign. So rev-vdW-DF2 missed our pass mark (0.2 eV and 25%, with differences under 50% off and 85% right in sign). Trends between faces are barely tested. No measured case had a halogen, a precursor or a large ligand, or was on Mo or a compound. In all 26 whole reactions that were checked against tabulated enthalpies (of metal halides, carbonyls and RuO₄), all four methods put the way from the gaseous precursor to the film too far uphill, by a mean 1.6 to 1.9 eV a molecule (47% to 57% of the mean size). Their spread doesn't show this error, and how it's shared among the steps is unknown."], "members": [{"member": "Ni(111)", "note": "Ni(cyclo[C(CHCH3)CHCHCHCH])* has a ring that lies on the slab, and holds its Ni by only one carbon, so it's well on the way to splitting.", "rev-vdW-DF2": 0.03, "r²SCAN+rVV10": 0.03, "optB88-vdW": -0.01, "RPBE": -0.04}, {"member": "NiAl(100)", "rev-vdW-DF2": -0.07, "r²SCAN+rVV10": 0.1, "optB88-vdW": -0.13, "RPBE": -0.19}, {"member": "NiAl(110)", "rev-vdW-DF2": 1.04, "r²SCAN+rVV10": 1.09, "optB88-vdW": 1.11, "RPBE": 1.38}, {"member": "NiSi(010)", "note": "Ni(cyclo[C(CHCH3)CHCHCHCH])* is 0.14 eV higher in rev-vdW-DF2 in the lowest pose found with no bond past the usual limit.", "rev-vdW-DF2": -0.34, "r²SCAN+rVV10": -0.38, "optB88-vdW": -0.36, "RPBE": -0.37}, {"member": "NiSi(111)", "rev-vdW-DF2": 0.47, "r²SCAN+rVV10": 0.54, "optB88-vdW": 0.46, "RPBE": 0.53}, {"member": "NiSi₂(111)", "rev-vdW-DF2": 0.05, "r²SCAN+rVV10": 0.06, "optB88-vdW": 0.06, "RPBE": 0.02}, {"member": "Ni₂Al₃(10-11)", "rev-vdW-DF2": 0.6, "r²SCAN+rVV10": 0.89, "optB88-vdW": 0.52, "RPBE": 0.71}, {"member": "δ-Ni₂Si(100)", "rev-vdW-DF2": 0.54, "r²SCAN+rVV10": 0.65, "optB88-vdW": 0.52, "RPBE": 0.48}]}, {"quantity": "the barrier, as the rise from the reactants to the highest of them, the top and the products, in eV"}]}